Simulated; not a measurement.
{"formula": "Mg6Zn6In", "space_group": "Immm", "property": "electric field gradients and quadrupole couplings", "method": {"name": "r²SCAN", "program": "dft", "known_error": "In our tests on 74 crystals, 83 quadrupole couplings of various elements lay typically 10% from the measured ones, and within 25% four times in five, though small ones can be far off."}, "notes": ["The gradients are for atoms at rest. Vzz is the tensor's principal value of largest size. A coupling is the size of eQVzz/h, for the isotope's tabulated quadrupole moment Q (Stone, IAEA, INDC(NDS)-0833, 2021). A site's number counts its element's sites in the structure's order.", "Spin–orbit coupling is left out, which can move the gradients at and beside In. In our tests it moved some heavy elements' by next to nothing, and Bi's in Bi₂Se₃ by over half."], "structure": {"cell": {"a": 5.268, "b": 9.194, "c": 9.955}, "sites": [["Mg", "4g", 0, 0.3389, 0], ["Mg", "4h", 0, 0.3267, 0.5], ["Mg", "4i", 0, 0, 0.3488], ["Zn", "4j", 0.5, 0, 0.2467], ["Zn", "8k", 0.25, 0.25, 0.25], ["In", "2a", 0, 0, 0]], "relaxed_in": "r²SCAN", "starting_structure": "a calculated one from the Alexandria database"}, "values": {"sites": {"Mg1": {"Vzz_1e21_V_per_m2": -0.16, "asymmetry": 0.41, "isotope": "25Mg", "quadrupole_coupling_size_MHz": 0.753, "highest_NQR_line_MHz": 0.219}, "Mg2": {"Vzz_1e21_V_per_m2": -0.29, "asymmetry": 0.45, "isotope": "25Mg", "quadrupole_coupling_size_MHz": 1.4, "highest_NQR_line_MHz": 0.404}, "Mg3": {"Vzz_1e21_V_per_m2": 1.04, "asymmetry": 0.12, "isotope": "25Mg", "quadrupole_coupling_size_MHz": 5.01, "highest_NQR_line_MHz": 1.5}, "Zn1": {"Vzz_1e21_V_per_m2": 2.48, "asymmetry": 0.53, "isotope": "67Zn", "quadrupole_coupling_size_MHz": 7.31, "highest_NQR_line_MHz": 2.09}, "Zn2": {"Vzz_1e21_V_per_m2": 3.25, "asymmetry": 0.18, "isotope": "67Zn", "quadrupole_coupling_size_MHz": 9.59, "highest_NQR_line_MHz": 2.86}, "In": {"Vzz_1e21_V_per_m2": 12.5, "asymmetry": 0.09, "Vzz_axis": "along c", "isotope": "115In", "quadrupole_coupling_size_MHz": 233, "highest_NQR_line_MHz": 38.8}}}, "ground_state": {"method": "r²SCAN", "program": "dft", "energy_above_hull_meV_per_atom": 99, "magnetic_order": "none"}, "notes_on_the_results": {"notes": ["By Löwdin's projections, In's p orbital along the axis of Vzz holds 0.98 electrons, and the two across it 1.15 each on average. These counts move charge from anions to cations, so they compare only between sites with like neighbours, and to about 0.03 electron. In our tests an imbalance of under 0.2 electron followed the gradient poorly.", "At Mg1, Mg2, Mg3, Zn1 and Zn2, a coarser mesh of k-points may change the gradient by up to a quarter, or by 0.04 × 10²¹ V/m² where it is small."]}, "run_times": {"this_property": ["r²SCAN single point with electric field gradients, 2 runs (13 atoms): 10 s (360 k-points) and 11 s (768 k-points) on 16 vCPUs.", "r²SCAN single point (13 atoms, 360 k-points): 8 s on 16 vCPUs (AMD EPYC).", "Together these used 7.7 vCPU-minutes."]}}